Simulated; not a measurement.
{"formula": "YCoAl2", "space_group": "Cmmm", "property": "Bader charges", "method": {"name": "r²SCAN, with Bader's analysis of the density", "program": "our DFT code", "known_error": "In our tests on over 100 crystals, our DFT code's and VASP's mean charges of an element differed by 0.01 e in the median, and by about 0.3 e at most, in perchlorates, where our DFT code's match a calculation with all the electrons."}, "notes": ["Sites are numbered by element in the order of the structure's list, and are given only where an element's atoms differ by 0.05 e or more.", "A Bader charge is not an oxidation state: in a salt it's usually smaller, and in an alloy it also counts how the atoms share the space.", "Our own script averages the atoms' charges, and gives any maximum of the density on a bond between two like atoms of a non-metal or metalloid to those atoms.", "Electrons between the atoms, as in an electride, count as an atom's unless the density has a maximum there.", "The remaining notes are on the crystal's structure and ground state.", "r²SCAN puts the magnetic metals Cr, Fe and Co too low in energy beside many of their compounds, so one that has been made can seem unstable, most of all where that element is among its competing phases.", "r²SCAN can give a metal moments that are too large, or that the real one lacks, and can choose the wrong order."], "structure": {"cell": {"a": 4.142, "b": 18.084, "c": 3.934}, "sites": [["Y", "4i", 0, 0.3573, 0], ["Co", "4j", 0, 0.0734, 0.5], ["Al", "2a", 0, 0, 0], ["Al", "2c", 0.5, 0, 0.5], ["Al", "4j", 0, 0.2081, 0.5]], "relaxed_in": "r²SCAN", "starting_structure": "a calculated one from the Open Quantum Materials Database"}, "values": {"mean_charges_e": {"Y": 1.64, "Co": -2.58, "Al": 0.47}, "charges_of_unlike_sites_e": {"Al1": 1.4, "Al2": 1.18, "Al3": -0.34}, "mean_basin_volumes_Å3": {"Y": 16.2, "Co": 25.6, "Al": 15.9}}, "ground_state": {"method": "r²SCAN", "program": "our DFT code", "energy_above_hull_meV_per_atom": 69, "magnetic_order": "antiferromagnetic"}, "notes_on_the_results": {"notes": ["The remaining notes are on the crystal's structure and ground state.", "Another structure of this formula, one from the Materials Project in space group Cmcm, lies 54 meV per atom below the crystal."]}, "run_times": {"this_property": ["Our DFT code, r²SCAN single point with Bader charges (16 atoms, 324 k-points, spin-polarised): 88 s on 16 vCPUs (Intel Xeon)."]}}